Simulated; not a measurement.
{"formula": "AsI3", "space_group": "R-3", "property": "an insulator's quasiparticle gap, with spin–orbit coupling", "method": {"name": "G₀W₀ with spin–orbit coupling, starting from the crystal as relaxed in r²SCAN+rVV10", "program": "dft", "run_in": "G₀W₀ with spin–orbit coupling", "as_run": ["G₀W₀ from r²SCAN, by the DFT code, on the structure that r²SCAN+rVV10 relaxed in the DFT code, with the screening's full dependence on frequency and without phonons. Each band edge is then moved as spin–orbit coupling moves it in r²SCAN."], "by_quantity": ["band gap, least direct gap: G₀W₀ from r²SCAN, plus r²SCAN's shift by spin–orbit coupling"], "in_general": "One step of many-body perturbation theory corrects the band edges, usually r²SCAN's. With elements beyond Ni, each then moves as spin–orbit coupling moves it in r²SCAN. Excitons and phonons are left out. On 23 heavy-atom crystals it missed measured gaps by 0.2 eV on average and 0.9 at worst, mostly too wide. Beyond those, CsF's was 0.8 too narrow. Copper's filled d levels make gaps about 1 eV too narrow, probably partly because our basis is incomplete. The DFT code calculates the quasiparticle levels, and r²SCAN's with and without the coupling. Our own scripts extrapolate the first in plane waves and k-points, interpolate them onto the crystal's denser bands, and add the coupling's effect.", "caveats": ["No parameter was fitted to measurement, but r²SCAN is G₀W₀'s usual start here because it came nearest to measured gaps in tests, which may have included this crystal."]}, "notes": ["G₀W₀ from r²SCAN, by the DFT code, on the structure that r²SCAN+rVV10 relaxed in the DFT code, with the screening's full dependence on frequency and without phonons. Each band edge is then moved as spin–orbit coupling moves it in r²SCAN."], "caution": "Some of these results are doubtful; see the notes after them.", "values": {"band_gap_by_G₀W₀_plus_r²SCAN's_shift_by_spin–orbit_coupling_in_eV": 2.77, "least_direct_gap_by_G₀W₀_plus_r²SCAN's_shift_by_spin–orbit_coupling_in_eV": 2.95, "excess_of_the_least_direct_gap_over_the_band_gap_by_G₀W₀_plus_r²SCAN's_shift_by_spin–orbit_coupling_in_eV": 0.18}, "structure": {"cell": {"a": 7.156, "c": 20.419}, "sites": [["As", "6c", 0, 0, 0.1824], ["I", "18f", 0.0055, 0.3251, 0.7495]], "relaxed_in": "r²SCAN+rVV10", "starting_structure": "a measured one from the Crystallography Open Database"}, "notes_on_the_results": {"notes": ["Band gap in G₀W₀, with spin–orbit coupling: 2.77 eV, indirect, from a point near k = (0.14, −0.07, 1.03) to Γ. The least direct gap is 2.95 eV, at a point near k = (0.03, 0, 0.83). Here k is in the reciprocal axes of the conventional cell. Without the coupling the band gap is 3.11 eV. The steps and the error that follow are of that gap.", "In r²SCAN without rVV10, G₀W₀'s two edge states lie 2.36 eV apart. With bare exact exchange in place of r²SCAN's exchange and correlation they would lie 7.8 eV apart, so screening takes back 4.7 eV. The quasiparticles' weights Z are 0.76 at the top and 0.76 at the bottom.", "Convergence: 16 k-points, with the screening and the empty bands cut off at 100 eV, give an unconverged 3.12 eV. Extrapolating the mesh, from 8 and 16 points, changes that by −0.01 eV. Extrapolating the basis, by runs with harder PAW files and cutoffs of up to 260 eV on a coarser mesh, and by a remainder that is fitted to higher cutoffs in small cells, changes it by 0.00 eV. An edge lies between the mesh's points, where the correction is interpolated. The numerical error is about ±0.06 eV, mostly from the basis."], "on_the_method": {"caveats": ["An edge lies between the mesh's points, where the correction is interpolated. The numerical error is about ±0.06 eV, mostly from the basis."], "uncertainty_of_the_calculation": {"band gap": "0.06 eV"}}}, "run_times": {"this_calculation": ["G₀W₀@r²SCAN quasiparticle energies with their ground state, 3 runs (8 atoms): from 64 s (4 k-points, 751 bands, 100 eV screening cutoff) to 2.0 min (2×2×2 k-mesh, 751 bands, 100 eV screening cutoff) on 4 vCPUs (AMD EPYC), summing to 4.3 min.", "G₀W₀@r²SCAN quasiparticle energies with their ground state, 2 runs (8 atoms): 1.8 min (4 k-points, 1,519 bands, 165 eV screening cutoff) and 1.9 min (16 k-points, 751 bands, 100 eV screening cutoff) on 16 vCPUs.", "G₀W₀@r²SCAN quasiparticle energies with their ground state (8 atoms, 4 k-points, 2,939 bands, 260 eV screening cutoff): 3.8 min on 60 vCPUs (AMD EPYC).", "r²SCAN+rVV10 single point with band energies, 2 runs (8 atoms, 50 k-points): 18 s (bands at 2 k-points) and 18 s (bands at 4 k-points) on 4 vCPUs (AMD EPYC).", "r²SCAN single point, 2 runs (8 atoms): 6 s (50 k-points) and 14 s (162 k-points) on 4 vCPUs (AMD EPYC).", "r²SCAN single point with band energies, 4 runs (8 atoms, 50 k-points): from 6 s (bands at 3 k-points) to 19 s (bands at 85 k-points) on 4 vCPUs (AMD EPYC), summing to 50 s.", "r²SCAN+SOC single point with band energies (8 atoms, 50 k-points, with a search for the band edges over many further k-points): 2.6 min on 16 vCPUs (AMD EPYC).", "Together these used 5.9 vCPU-hours."]}}